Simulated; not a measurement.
{"formula": "CaOsBr6", "space_group": "C2/m", "property": "band gap", "method": {"name": "HSE06, without phonons or spin–orbit coupling", "program": "dft", "known_error": "In our one test on a magnet of a 4d or 5d metal HSE06's gap was about 2 eV wider than the measured one, and in 44 magnetic insulators of 3d metals it missed by 0.7 eV on average."}, "notes": ["Whether the gap is direct is judged in the zone of the magnetic cell, which is twice as large as the crystal's primitive cell and folds its bands.", "HSE06 with spin–orbit coupling isn't set up here for magnets.", "Spin–orbit coupling, which is left out, may change this gap.", "The remaining notes are on the crystal's structure and ground state.", "The ground state's two gaps alone don't show whether spin–orbit coupling has inverted the bands.", "The magnetic orders were compared without spin–orbit coupling, which is strong on Os, and can change which is lowest.", "r²SCAN+rVV10 can choose the wrong magnetic order, or give one to a crystal that really has none."], "caution": "The crystal's structure or ground state is in some doubt; see the notes after the results.", "structure": {"cell": {"a": 8.176, "b": 10.551, "c": 6.846, "beta": 111.19}, "sites": [["Ca", "2a", 0, 0, 0], ["Os", "2c", 0, 0, 0.5], ["Br", "4i", 0.2698, 0, 0.4109], ["Br", "8j", 0.1342, 0.1696, 0.7654]], "relaxed_in": "r²SCAN+rVV10", "starting_structure": "a calculated one from the Alexandria database"}, "values": {"band_gap_eV": 1.51, "gap_type": "direct", "least_direct_gap_eV": 1.51, "band_gap_with_spin_orbit_eV": null}, "ground_state": {"method": "r²SCAN+rVV10", "program": "dft", "energy_above_hull_meV_per_atom": 71, "band_gap_eV": 0.47, "band_gap_with_spin_orbit_eV": 0.22, "magnetic_order": "antiferromagnetic", "kind_of_order_is_decided_in_this_method": false}, "notes_on_the_results": {"notes": ["The remaining notes are on the crystal's structure and ground state.", "Started from a learned potential's guess instead, DFT relaxes the crystal into another form, with space group P-31m and 31.50 Å³ per atom, which is 16 meV per atom lower, and which the energy above the hull doesn't count.", "By the formula's charges, its Os has four 5d electrons, and in an octahedron spin–orbit coupling usually leaves such an ion with no moment (J = 0). So the real crystal may well have no moments on Os, and no order of them. In our tests K₂OsBr₆ and Ba₂YIrO₆ kept their moments even with the coupling, though both are really non-magnetic (Warzanowski et al., doi:10.1103/PhysRevB.108.125120, 2023; and Hammerath et al., arXiv:1707.06027, 2017)."]}, "run_times": {"this_property": ["HSE06 single point with band energies (16 atoms, 12 k-points, bands at 6 k-points, spin-polarised): 83 s on 16 vCPUs (Intel Xeon)."]}}